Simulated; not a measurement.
{"formula": "Pd9AuIn2", "space_group": "P4/mmm", "property": "orbital make-up of the electronic states", "method": {"name": "r²SCAN, with Löwdin's projections of the states", "program": "our DFT code", "known_error": "In our tests on 61 crystals, our DFT code and VASP agreed within 0.05 eV on a centre and 1 point on a share nine times in ten, but another choice of orbitals often changes a share by 10 to 60% of itself, and typically moves a centre by 0.1 eV, or by 0.3 for an early metal's d and 0.7 for a metal's p."}, "notes": ["Our DFT code projects the states on free atoms' orbitals, made orthogonal by Löwdin's method, and our own script averages over energy, so counts and shares are approximate.", "A shell's centre is the mean energy of the middle 80% of its filled states, over all its element's atoms, and its marks are the means around their 10% and 90% points. Its count includes its share of the bonds, so a formally empty shell has one too.", "Energies are from the Fermi level, and states are counted down to −12 eV, or −17 for In 5s and In 5p. A shell may have gaps between its marks, so its centre is a mean and needn't be a level. Weight in a distant band can pull a mark far out, and the centre too.", "Densities of states are of both spins, and are converged to about 5%, except beside narrow peaks and in dips. Those at the Fermi level are averaged over about 0.1 eV, so beside a steep edge they take in its tail.", "The rest of the states lies in shells that aren't named, such as most elements' outer s, or in no orbital, as between the atoms. Most metals' empty p shells aren't projected on, so their neighbours' counts and shares take in part of that weight.", "These states are calculated without spin–orbit coupling, which would split Au 5d and In 5p."], "structure": {"cell": {"a": 4.009, "c": 11.806}, "sites": [["Pd", "1a", 0, 0, 0], ["Pd", "2e", 0, 0.5, 0.5], ["Pd", "2g", 0, 0, 0.3324], ["Pd", "4i", 0, 0.5, 0.1663], ["Au", "1c", 0.5, 0.5, 0], ["In", "2h", 0.5, 0.5, 0.3323]], "relaxed_in": "r²SCAN", "starting_structure": "a calculated one from the Alexandria database"}, "values": {"filled_shells": {"Pd 4d": {"electrons_per_atom": 9.4, "centre_eV": -2.45, "lower_mark_eV": -4.5, "upper_mark_eV": -0.7}, "Au 5d": {"electrons_per_atom": 9.7, "centre_eV": -4.21, "lower_mark_eV": -5.3, "upper_mark_eV": -1.5}, "In 5s": {"electrons_per_atom": 1.1, "centre_eV": -6.26, "lower_mark_eV": -7.9, "upper_mark_eV": -1.2}, "In 5p": {"electrons_per_atom": 1.9, "centre_eV": -3.69, "lower_mark_eV": -5.8, "upper_mark_eV": -1.3}}, "states_at_the_fermi_level_per_eV_per_atom": 0.75, "mean_states_per_eV_per_atom_in_ranges_from_the_fermi_level": {"−1.5 to 0 eV": 1.5, "−0.3 to 0 eV": 0.98, "0 to 0.3 eV": 0.53, "0 to 1.5 eV": 0.31}, "shares_at_the_fermi_level_percent": {"Pd 4d": 83, "In 5p": 3, "In 5s": 3, "Au 5d": 2, "the rest": 9}, "states_at_the_fermi_level_per_eV_per_atom_of_its_element": {"Pd 4d": 0.83, "Au 5d": 0.17, "In 5s": 0.13, "In 5p": 0.14}}, "ground_state": {"method": "r²SCAN", "program": "our DFT code", "energy_above_hull_meV_per_atom": 21, "magnetic_order": "none"}, "notes_on_the_results": {"notes": ["Within 1.5 eV of the Fermi level the density of states, per eV and atom and averaged over about 0.1 eV, is highest (2.29) at the lower end of that range. Within 1.5 eV of the Fermi level it is lowest (0.19) at +1.10 eV."]}, "run_times": {"this_property": ["Our DFT code, r²SCAN single point with density of states (12 atoms, 243 k-points, 1,536-point k-mesh for the density of states): 17 s on 16 vCPUs (AMD EPYC)."]}}